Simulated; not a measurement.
{"formula": "MnNi3", "space_group": "C2/m", "property": "optical response and colour of a metal", "method": {"name": "r²SCAN", "program": "dft", "known_error": "In our tests on 21 metals, its reflectance near 633 nm missed the measured one by 4 percentage points in the median, but by 19 to 28 in copper, TiN and AuAl₂, and in an earlier test by 38 in VN."}, "notes": ["The spectrum is that of independent particles, without local fields or spin–orbit coupling. The free electrons' damping isn't calculated, but taken as 0.1 eV. The transitions between bands are smeared by 0.1 eV, and their lifetimes, which would smooth peaks and dips, are left out.", "A reflectance is a flat surface's at normal incidence, and the colour is that of its mirror reflection in daylight. They and ε are means over polarisations. The film is free-standing and has that mean ε, and the sunlight is AM1.5G. The sphere is far smaller than the wavelength, and a value for a range is a mean over photon energy.", "These are the figures of the magnetic order that is given, and can change much with that order. The plasma energy and colour can be far off if the moments are false.", "The lowest plasmon is taken as the first energy at which ε₁ rises through zero with an ε₂ under 2, or under 5 if that zero is sharp. The strongest peak of energy loss can lie far higher. Over 8 eV ε₁ often grazes zero, so the plasmon can be many eV wide, and another zero could have counted. Its energy hasn't been tested against measurement.", "The remaining notes are on the crystal's structure and ground state.", "r²SCAN can give a metal moments that are too large, or that the real one lacks, and can choose the wrong order."], "values": {"unscreened_plasma_energy_of_free_electrons_eV": 5.95, "least_unscreened_plasma_energy_over_polarisations_eV": 5.43, "polarisation_of_plasmon_and_onset": "in the direction in which the crystal conducts best", "lowest_plasmon_eV": 11.31, "interband_onset_eV": null, "reflectance_percent": {"450 nm": 54, "550 nm": 58, "633 nm": 60, "650 nm": 61}, "permittivity_at_633_nm": {"ε1": -5.4, "ε2": 20}, "interband_ε2": {"0.5 eV": 42, "0.75 eV": 30, "1 eV": 31, "1.25 eV": 30, "1.5 eV": 26, "2 eV": 19, "3 eV": 14, "5 eV": 7.3}, "plasmonic_quality_−ε1/ε2_at_633_nm": 0.27, "colour_CIELAB": {"L*": 81, "a*": 0, "b*": 4, "C*": 4}, "sunlight_absorbed_by_an_opaque_piece_percent": 35, "daylight_through_a_10_nm_film_percent": 23, "width_of_hyperbolic_range_eV": 0.0, "absorption_of_a_small_sphere_in_water_um2_per_um3": {"400 to 700 nm": 16, "700 to 1350 nm": 4.8}, "mean_interband_ε2_from_800_to_2500_nm": 31}, "structure": {"cell": {"a": 8.311, "b": 2.582, "c": 4.306, "beta": 101.39}, "sites": [["Mn", "2a", 0, 0, 0], ["Ni", "2d", 0, 0.5, 0.5], ["Ni", "4i", 0.2478, 0, 0.7373]], "relaxed_in": "r²SCAN", "starting_structure": "a calculated one from the Alexandria database"}, "ground_state": {"method": "r²SCAN", "program": "dft", "energy_above_hull_meV_per_atom": 108, "magnetic_order": "ferromagnetic"}, "notes_on_the_results": {"notes": ["The free electrons' plasma energy is 5.95 eV (6.5 along b, 5.9 at 7° from c and 5.4 nearly perpendicular to the bc plane). The plasmon is given for light polarised in the direction in which the crystal conducts best. With the transitions between bands, the lowest plasmon lies at 11.31 eV, where that polarisation's ε₁ rises through zero and ε₂, with the free electrons' part, is 1.9.", "For light polarised in the direction in which the crystal conducts best, the ε₂ of the transitions between bands is already over 1 at 0.3 eV, the lowest energy that is looked at, so no onset is given. A clear window, in which it stays under 1 just above the plasmon, is looked for only where the plasmon lies under 5 eV.", "At 633 nm, depending on the polarisation, the reflectance runs from 57 to 64%, a contrast of 7 points.", "The absorption of a small sphere of it in water has no strong, clear peak between 0.5 and 5 eV, but rises to 70 μm² per μm³ by 5 eV. The sphere's plasmon needs ε₁ near −3.5 and a small ε₂.", "From 7.32 eV to 7.57 eV, ε₁ is negative for one polarisation and positive for another, and that is the widest of several such stretches. But to count as hyperbolic it has to be larger in size than ε₂ in both, and no such range is 0.05 eV wide. Within that stretch it comes nearest at 7.44 eV, where ε is −0.50 + 2.7i along b and 0.55 + 3.2i nearly perpendicular to the ab plane.", "The remaining notes are on the crystal's structure and ground state.", "The crystal lies 108 meV per atom above another structure of this formula, a measured one (COD 1523338) in space group Pm-3m."]}, "run_times": {"this_property": ["r²SCAN single point with independent-particle optics (4 atoms, 5,120 k-points, 76 bands, k·p interpolation between the k-points, spin-polarised): 4.3 min on 16 vCPUs (Intel Xeon)."]}}